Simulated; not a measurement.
{"property": "core-level binding energies and their shifts (XPS)", "surface": "amorphous SiO₂ with 4.1 OH per nm²", "species": "What this step leaves on the surface.", "step": "First ligand exchange, on amorphous SiO₂ with 4.1 OH per nm²: SiMe₂(NMe₂)₂ binds at O–H and loses Me as CH₄", "equation": "O–H* + SiMe₂(NMe₂)₂ → O–SiMe(NMe₂)₂* + CH₄", "notation": "A star marks what is bound to the surface. Me is methyl and NMe₂ is dimethylamido.", "molecules": ["SiMe₂(NMe₂)₂, bis(dimethylamino)dimethylsilane", "CH₄, methane"], "structure_from": "r²SCAN+rVV10 in our DFT code relaxed it, after a search with a learned potential. In that functional the step's energy is -2.22 eV, where a negative one is downhill. That doesn't show that the step occurs, and the product may have lower forms.", "series": ["Core levels after a step on several surfaces: SiMe₂(NMe₂)₂ binds at X–H and loses Me as CH₄, changing the surface", "Core levels after a step on amorphous SiO₂ with 4.1 OH per nm²: Si(NMe₂)₂L₂ binds at O–H and loses L as HL, changing the ligand L", "Core levels after a step on amorphous SiO₂ with 4.1 OH per nm²: a precursor of Si binds at O–H and loses Me as CH₄, changing the rest of the precursor", "Core levels after a step on amorphous SiO₂ with 4.1 OH per nm²: SiMe₂(NMe₂)₂ binds at O–H and loses L as HL, changing which ligand L reacts"], "slab": "The slab was cut from a glass that the learned potential PET-MAD-S 1.6 quenched from the melt, and that r²SCAN+rVV10 relaxed to zero stress. Its lower part is held, and the cut bonds there are capped with H or OH. That potential chose which silanols to condense, and annealed the top, and r²SCAN+rVV10 then chose among several forms. Here its cell has 60 O, 30 Si, 26 H, 5 C and 2 N in all, on 1.45 nm², which makes 0.69 of the added species per nm². This is one patch of 1.5 nm² of one glass, whose sites differ from each other and from other patches'. It has strained small rings, and hollows about 5 Å deep. The clean face is metastable, as a rearranged form of a slab of 101 atoms lies about 1.6 eV lower in r²SCAN+rVV10.", "definition": "A binding energy is the energy that takes one electron out of that atom's core shell, with the other electrons relaxed and the nuclei held, as in the main line of an X-ray photoelectron spectrum (XPS). It counts from the clean face's vacuum level, with the substrate's own lines held where they are on the clean face, as spectra are aligned in practice. A measured spectrum counts from the sample's Fermi level, and so lies several eV lower, so it's the distances between the lines here, the substrate's included, that compare with one. A shift is this line less the other, so that a positive one is a higher binding energy. Its initial-state part is the change in the depth of the shell's Kohn–Sham level without a hole, and its final-state part is the rest, which is negative where the hole is better screened. Satellites, multiplets and vibrations are left out.", "method": "Plane-wave PAW DFT in VASP 6.6.1, in r²SCAN, HSE06 and PBEsol, all on that one structure, with a cutoff of 450 eV, real-space projectors, Gaussian smearing of 0.05 eV, the Γ point, and the Coulomb kernel cut off across the vacuum. The PAW files are O, Si_GW, H, C and N_GW. Each energy is the difference of two self-consistent total energies, with and without the hole (ΔSCF). The hole is spherical and has no spin, and the rest of the core is frozen. The runs have no spin. The electron leaves the slab. Our own classical correction turns the thin slab, with a hole in every cell, into a thick solid with one hole. It treats the hole as a charge in a layered dielectric (after Komsa and Pasquarello, Phys. Rev. Lett. 110, 095505, 2013), whose permittivity is the slab's own answer to a field in r²SCAN. With a hole the bands' fillings are held, with few or no empty bands, so VASP's warnings of too few bands and of their order are expected. The energy is minimised until a step gains under 3 meV, or for at most 16 steps (twice, if those still gain over 30), in PBEsol from the ground state's orbitals, and then in each other functional from the last one's. That aims at the state which grows out of the ground state, though where the hole pulls an empty level down, electrons can drift into it. Charges are Bader's, from critic2, and count the hole's own. They're only a rough guide to a shift, since a hole makes its atom's basin swell, and the border between two atoms of one element moves easily. So a species' gain of Bader electrons overstates what the hole draws from the slab, most of all where its atom is bonded to the surface. A bond here is a distance within about 0.4 Å of the sum of two covalent radii. For H that is 0.3 Å, so a line's fragment may be named without an H that bridges to the surface.", "scale": "The calculation gives only differences, so each functional is made to match one measured line of each element, which no shift depends on: Si 2p3/2 at 107.1 eV in SiH4 gas (our estimate from the 107.3 eV that Ozaki et al., 2016 give for Si 2p, which we take for the doublet's centre); N 1s at 405.52 eV in NH3 gas (as given by Jana and Herbert, 2023); C 1s at 290.84 eV in CH4 gas (as given by Wang and Chong, 2025); O 1s at 539.9 eV in H2O gas (as given by Ozaki et al., 2016).", "known_errors": "Our lab check was on OH, water and small molecules on oxides, half of them on TiO₂. r²SCAN missed 14 measured shifts between two lines of one element in one sample by 0.30 eV on average, or 11% of their mean size (HSE06 by 0.31 eV and PBEsol by 0.29 eV), and by 1.1 at most, and had the right sign in 14 of the 14 of 0.2 eV or more. It missed 4 distances between lines of unlike elements by 0.34 eV on average, or 0.16% (HSE06 by 0.26 eV and PBEsol by 0.53 eV), and by 0.5 at most. That met our own marks. It had no case like this one, with such a species on this sort of substrate, so these values' errors may be larger. On the molecules by which we chose the PAW files, r²SCAN's shifts differed on average from those of all-electron PySCF, whose whole core relaxes, by 0.18 eV for Si (7%; 6 molecules; 0.11 eV in the final-state part alone), 0.04 eV for N (1%; 8 molecules; 0.02 eV in the final-state part alone), 0.05 eV for C (1%; 10 molecules; 0.03 eV in the final-state part alone) and 0.03 eV for O (2%; 8 molecules; 0.05 eV in the final-state part alone). In tests on a few insulators and semiconductors, a line moved by 0.03 eV on average and 0.16 at most with the holes twice as far apart, at the same coverage (21 holes, in PBEsol); by 0.03 eV on average and 0.10 at most with a thicker slab (9 holes, in PBEsol); by 0.01 eV on average and 0.08 at most with a finer k-mesh (15 holes, in PBEsol); by 0.03 eV on average and 0.13 at most with a cutoff of 600 eV and exact projectors (9 holes, in r²SCAN). Between our thin slabs of one compound, the distance of the substrate's own lines from each other varies by up to about 0.4 eV (0.7 in SrTiO₃). No shift of a surface species from a free molecule was checked against measurements, and such a one also has the error of the face's vacuum level. The lines are for this coverage, and include the field of the species in the other cells. In three PBEsol tests outside metals, a quarter of the coverage moved a line by 0.14 to 0.37 eV, or 14 to 27% of the species' change to the vacuum level. A line also depends on its structure: bonds 0.02 Å shorter moved one molecule's Hf 4f by 0.22 eV.", "substrate": {"about": "Its own lines are of a hole on one atom near the clean slab's middle, which is only 5 Å under its outermost atoms, moved by their initial-state shifts to the mean of that element's atoms there.", "binding_energy_eV": {"Si 2p3/2": {"r²SCAN": 108.86, "HSE06": 108.91, "PBEsol": 108.59}, "O 1s": {"r²SCAN": 538.2, "HSE06": 538.17, "PBEsol": 538.16}}, "standard_deviation_of_those_atoms'_levels_in_r²SCAN_eV": {"Si": 0.18, "O": 0.16}, "electronic_permittivity_in_the_slab's_middle_in_r²SCAN": 2.3, "change_of_the_vacuum_level_from_the_clean_face's_in_r²SCAN_eV": -0.43}, "lines": [{"line": "Si 2p3/2", "atom": "Si1", "which_is": "Si in C5H15N2Si, bonded to 2 N and C, and to O of the surface", "atoms_like_it_with_itself": 1, "bond_lengths_ang": {"N": [1.7, 1.76], "C": [1.85], "surface O": [1.64]}, "height_over_the_clean_face's_outermost_heavy_atom_ang": 0.7, "binding_energy_eV": {"r²SCAN": 107.05, "HSE06": 107.09, "PBEsol": 106.92}, "shifts": [{"from": "the substrate's own line", "eV": {"r²SCAN": -1.81, "HSE06": -1.82, "PBEsol": -1.67}, "initial-state_part_in_r²SCAN_eV": -1.57, "final-state_part_in_r²SCAN_eV": -0.24}, {"from": "free SiMe2(NMe2)2's Si bonded to 2 N and 2 C", "eV": {"r²SCAN": 1.11, "HSE06": 1.12, "PBEsol": 1.02}, "initial-state_part_in_r²SCAN_eV": 1.59, "final-state_part_in_r²SCAN_eV": -0.48}], "in_r²SCAN": {"bader_charge_without_and_with_the_hole_e": [3.04, 2.84], "species'_gain_of_bader_electrons_with_the_hole": 0.2, "correction_for_the_hole's_images_already_included_eV": 2.43}}, {"line": "N 1s", "atom": "N2", "which_is": "N in C5H15N2Si, bonded to 2 C and Si", "atoms_like_it_with_itself": 1, "bond_lengths_ang": {"C": [1.45, 1.45], "Si": [1.7]}, "height_over_the_clean_face's_outermost_heavy_atom_ang": -0.1, "binding_energy_eV": {"r²SCAN": 403.93, "HSE06": 403.97, "PBEsol": 404.03}, "shifts": [{"from": "free SiMe2(NMe2)2's N bonded to 2 C and Si", "eV": {"r²SCAN": 0.27, "HSE06": 0.29, "PBEsol": 0.22}, "initial-state_part_in_r²SCAN_eV": 0.9, "final-state_part_in_r²SCAN_eV": -0.63}], "in_r²SCAN": {"bader_charge_without_and_with_the_hole_e": [-1.59, -1.34], "species'_gain_of_bader_electrons_with_the_hole": 0.08, "correction_for_the_hole's_images_already_included_eV": 2.39}}, {"line": "N 1s", "atom": "N3", "which_is": "N in C5H15N2Si, bonded to 2 C and Si", "atoms_like_it_with_itself": 1, "bond_lengths_ang": {"C": [1.47, 1.47], "Si": [1.76]}, "hydrogen_bonds": ["accepted from O, 1.75 Å from the H"], "height_over_the_clean_face's_outermost_heavy_atom_ang": 1.2, "binding_energy_eV": {"r²SCAN": 404.41, "HSE06": 404.45, "PBEsol": 404.55}, "shifts": [{"from": "free SiMe2(NMe2)2's N bonded to 2 C and Si", "eV": {"r²SCAN": 0.76, "HSE06": 0.78, "PBEsol": 0.73}, "initial-state_part_in_r²SCAN_eV": 1.46, "final-state_part_in_r²SCAN_eV": -0.7}], "in_r²SCAN": {"bader_charge_without_and_with_the_hole_e": [-1.5, -1.31], "species'_gain_of_bader_electrons_with_the_hole": 0.12, "correction_for_the_hole's_images_already_included_eV": 2.48}}, {"line": "C 1s", "atom": "C4", "which_is": "C in C5H15N2Si, bonded to 3 H and N", "atoms_like_it_with_itself": 4, "bond_lengths_ang": {"H": [1.09, 1.09, 1.1], "N": [1.45]}, "height_over_the_clean_face's_outermost_heavy_atom_ang": -0.9, "binding_energy_eV": {"r²SCAN": 290.95, "HSE06": 290.96, "PBEsol": 290.86}, "shifts": [{"from": "free SiMe2(NMe2)2's C bonded to 3 H and N", "eV": {"r²SCAN": -0.09, "HSE06": -0.08, "PBEsol": -0.15}, "initial-state_part_in_r²SCAN_eV": 0.7, "final-state_part_in_r²SCAN_eV": -0.79}], "in_r²SCAN": {"bader_charge_without_and_with_the_hole_e": [0.43, -0.76], "species'_gain_of_bader_electrons_with_the_hole": 0.05, "range_of_the_like_atoms'_initial-state_shifts_from_this_one_eV": [-0.15, 0.28], "correction_for_the_hole's_images_already_included_eV": 2.32}}, {"line": "C 1s", "atom": "C5", "which_is": "C in C5H15N2Si, bonded to 3 H and Si", "atoms_like_it_with_itself": 1, "bond_lengths_ang": {"H": [1.09, 1.09, 1.09], "Si": [1.85]}, "height_over_the_clean_face's_outermost_heavy_atom_ang": 2.0, "binding_energy_eV": {"r²SCAN": 290.03, "HSE06": 290.06, "PBEsol": 290.05}, "shifts": [{"from": "free SiMe2(NMe2)2's C bonded to 3 H and Si", "eV": {"r²SCAN": 0.45, "HSE06": 0.46, "PBEsol": 0.42}, "initial-state_part_in_r²SCAN_eV": 0.9, "final-state_part_in_r²SCAN_eV": -0.45}], "in_r²SCAN": {"bader_charge_without_and_with_the_hole_e": [-0.8, -1.4], "species'_gain_of_bader_electrons_with_the_hole": 0.07, "correction_for_the_hole's_images_already_included_eV": 2.55}}, {"line": "O 1s", "atom": "O6", "which_is": "surface O bonded to Si, and to Si of the species", "atoms_like_it_with_itself": 1, "bond_lengths_ang": {"Si": [1.6], "species Si": [1.64]}, "height_over_the_clean_face's_outermost_heavy_atom_ang": -0.4, "binding_energy_eV": {"r²SCAN": 537.75, "HSE06": 537.7, "PBEsol": 537.74}, "shifts": [{"from": "the substrate's own line", "eV": {"r²SCAN": -0.45, "HSE06": -0.47, "PBEsol": -0.42}, "initial-state_part_in_r²SCAN_eV": -0.41, "final-state_part_in_r²SCAN_eV": -0.04}], "in_r²SCAN": {"bader_charge_without_and_with_the_hole_e": [-1.63, -0.91], "correction_for_the_hole's_images_already_included_eV": 2.33}}], "agreement_of_the_functionals": {"shifts_whose_sign_they_agree_on": 6, "shifts_whose_sign_they_disagree_on": 0, "other_shifts_within_0.1_eV_of_zero_in_one_or_more": 1, "their_mean_span": "0.07 eV, or 11% of the shifts' mean size"}, "clean_face's_top_atoms'_binding_energies_in_r²SCAN_eV": ["O bonded to H and Si, 0.0 Å deep: 537.80", "O bonded to H and Si, 0.4 Å deep: 538.92", "Si bonded to 4 O, 1.7 Å deep: 108.88", "O bonded to 2 Si, 2.8 Å deep: 538.15"], "structure": {"about": "In Å, with z along the outward normal. The atoms with lines are numbered, and the rest of the species and the slab's nearest atoms follow.", "cell_ang": [[12.048, 0.0, 0.0], [-0.184, 12.041, 0.0], [0.0, 0.0, 24.0]], "atoms": ["Si1 0.00 0.00 0.00", "N2 1.51 0.31 -0.71", "N3 -0.65 1.55 0.52", "C4 1.68 1.46 -1.58", "C5 0.14 -1.22 1.38", "O6 -1.12 -0.60 -1.04", "H -0.84 -1.39 1.83", "H 0.82 -0.89 2.17", "H 0.50 -2.19 1.02", "C 0.21 2.24 1.50", "C -2.04 1.53 1.01", "H 0.15 1.78 2.49", "H 1.25 2.21 1.17", "H -0.10 3.29 1.59", "H -2.13 0.99 1.96", "H -2.70 1.05 0.28", "H -2.40 2.55 1.17", "C 2.77 -0.24 -0.26", "H 0.73 1.72 -2.06", "H 2.39 1.23 -2.38", "H 2.05 2.35 -1.05", "H 2.62 -1.14 0.34", "H 3.34 0.48 0.35", "H 3.40 -0.51 -1.11", "Si -2.02 -0.81 -2.34", "H -0.83 2.88 -0.60", "H -3.07 3.40 -0.92", "O -10.40 0.34 -4.64", "O -5.09 1.24 -0.67", "O -1.60 0.30 -3.44", "O -3.57 -0.55 -1.99", "H -4.82 2.18 -0.79", "O -10.60 3.01 -4.25", "O -1.78 -2.34 -2.92", "O -1.29 3.70 -0.95", "O -6.10 -0.82 -1.90", "O -7.58 -2.93 -1.90", "O -9.38 -1.98 -3.56", "O -3.99 3.56 -1.20", "Si -11.04 1.74 -5.20", "Si -4.96 0.32 -1.97", "Si -6.20 -2.32 -2.47", "Si -8.79 -3.34 -2.88", "O -12.63 4.49 -3.44", "Si -10.33 -1.29 -4.69", "Si -11.15 4.54 -4.10", "O -12.65 1.73 -5.30"]}, "run_times": ["the ground state of a slab in VASP, in PBEsol and then r²SCAN and then HSE06, with its answer to a field (123 atoms): 1,059 s on 16 vCPUs (AMD EPYC).", "a core hole of a slab in VASP, in PBEsol and then r²SCAN and then HSE06, 6 runs (123 atoms): 573 to 1,248 s each on 16 vCPUs (AMD EPYC)."]}